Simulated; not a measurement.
{"formula": "KMgCl2F", "space_group": "P4/mmm", "property": "electric field gradients and quadrupole couplings", "method": {"name": "r²SCAN", "program": "dft", "known_error": "In our tests on 74 crystals, 83 quadrupole couplings of various elements lay typically 10% from the measured ones, and within 25% four times in five, though small ones can be far off."}, "notes": ["The gradients are for atoms at rest. Vzz is the tensor's principal value of largest size. A coupling is the size of eQVzz/h, for the isotope's tabulated quadrupole moment Q (Stone, IAEA, INDC(NDS)-0833, 2021).", "The remaining notes are on the crystal's structure and ground state.", "The gap of a halide in r²SCAN is typically 25 to 35% too narrow, by our tests."], "values": {"sites": {"K": {"Vzz_1e21_V_per_m2": 0.53, "asymmetry": 0.0, "isotope": "39K", "quadrupole_coupling_size_MHz": 0.779, "highest_NQR_line_MHz": 0.39}, "Mg": {"Vzz_1e21_V_per_m2": -3.28, "asymmetry": 0.0, "isotope": "25Mg", "quadrupole_coupling_size_MHz": 15.8, "highest_NQR_line_MHz": 4.73}, "Cl": {"Vzz_1e21_V_per_m2": 6.51, "asymmetry": 0.57, "Vzz_axis": "at right angles to c (towards a neighbouring Mg)", "isotope": "35Cl", "quadrupole_coupling_size_MHz": 12.9, "highest_NQR_line_MHz": 6.78}, "F": {"Vzz_1e21_V_per_m2": 6.57, "asymmetry": 0.0}}}, "structure": {"cell": {"a": 5.115, "c": 3.862}, "sites": [["K", "1a", 0, 0, 0], ["Mg", "1d", 0.5, 0.5, 0.5], ["Cl", "2e", 0, 0.5, 0.5], ["F", "1c", 0.5, 0.5, 0]], "relaxed_in": "r²SCAN", "starting_structure": "a calculated one from the Alexandria database"}, "ground_state": {"method": "r²SCAN", "program": "dft", "energy_above_hull_meV_per_atom": 47, "magnetic_order": "none"}, "notes_on_the_results": {"notes": ["By Löwdin's projections, Cl's p orbital along the axis of Vzz holds 1.88 electrons, and the two across it 1.95 each on average. These counts move charge from anions to cations, so they compare only between sites with like neighbours, and to about 0.03 electron. In our tests an imbalance of under 0.2 electron followed the gradient poorly."]}, "run_times": {"this_property": ["r²SCAN single point with electric field gradients (5 atoms, 350 k-points): 7 s on 4 vCPUs (Intel Xeon).", "r²SCAN single point (5 atoms, 350 k-points): 8 s on 4 vCPUs (Intel Xeon).", "Together these used 60 vCPU-seconds."]}}